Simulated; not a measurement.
{"formula": "Fe3NiB2", "space_group": "Fmm2", "property": "plasma frequency and Fermi velocity", "method": {"name": "r²SCAN", "program": "The DFT code and BoltzTraP2 26.3.1", "known_error": "In our tests on 28 metals, its plasma frequencies missed the measured ones by 13% in the median and were mostly too high, most of all in the magnets Fe and FeSn, at 1.7 and 2.6 times the measured."}, "notes": ["BoltzTraP2 interpolated the bands from 621 irreducible k-points. The sums over the Fermi surface are at 300 K, without spin–orbit coupling. The plasma frequency is Drude's, unscreened. All electrons are taken to have one mean free path λ, which isn't calculated. Correlations that make electrons heavier are left out.", "These are the figures of the magnetic order that is given, and can change much with that order.", "The remaining notes are on the crystal's structure and ground state.", "r²SCAN puts the magnetic metals Cr, Fe and Co too low in energy beside many of their compounds, so one that has been made can seem unstable, most of all where that element is among its competing phases.", "r²SCAN can give a metal moments that are too large, or that the real one lacks, and can choose the wrong order."], "structure": {"cell": {"a": 4.2, "b": 7.152, "c": 7.188}, "sites": [["Fe", "4a", 0, 0, 0], ["Fe", "8c", 0, 0.165, 0.3367], ["Ni", "4a", 0, 0, 0.6656], ["B", "8b", 0.25, 0.25, 0.0872]], "relaxed_in": "r²SCAN", "starting_structure": "a calculated one from the Open Quantum Materials Database"}, "values": {"plasma_frequency_eV": 4.08, "rms_fermi_velocity_1e5_m_per_s": 4.02, "resistivity_times_mean_free_path_1e-16_ohm_m2": 14.1, "lowest_plasma_frequency_eV": 4.02, "highest_plasma_frequency_eV": 4.17, "resistivity_times_mean_free_path_along_best_axis_1e-16_ohm_m2": 13.1, "resistivity_times_mean_free_path_along_worst_axis_1e-16_ohm_m2": 15.7, "spin_polarisation_of_current_percent": 57}, "ground_state": {"method": "r²SCAN", "program": "dft", "energy_above_hull_meV_per_atom": 21, "magnetic_order": "ferromagnetic"}, "notes_on_the_results": {"notes": ["The plasma frequency is 4.17 eV along b, 4.04 along c and 4.02 along a, with a root mean square of 4.08.", "The resistivity times λ is 13.1 × 10⁻¹⁶ Ω m² along a, 13.9 along b and 15.7 along c, with a harmonic mean of 14.1.", "The mean plasma frequency is 3.61 eV for the majority spin and 1.89 eV for the minority spin, which add in squares. In these sums the two spins have 0.10 and 0.25 states per eV and atom, with root-mean-square velocities of 6.61 and 2.21 × 10⁵ m/s. With one relaxation time, the current's spin polarisation is 57%, in favour of the majority spin."]}, "run_times": {"this_property": ["r²SCAN single point with band energies, 3 runs (6 atoms, 12×12×12 k-mesh, spin-polarised): from 14 s (bands at 216 k-points) to 22 s (bands at 621 k-points) on 16 vCPUs (AMD EPYC), summing to 55 s.", "BoltzTraP2, band interpolation and Boltzmann transport, 2 runs (6 atoms, 8 bands): 18 s (216 irreducible k-points) and 20 s (621 irreducible k-points) on 4 vCPUs (AMD EPYC).", "Together these used 17 vCPU-minutes."]}}